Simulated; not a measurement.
{"title": "H• breaking the last Si–Ge back bond of (*Ge)SiI₃, from the Si side, on Ge(111), with one H on each top Ge atom", "sort": "a radical's attack on the last back bond", "process": "chemical etching, by neutral molecules or atoms in a vacuum, with no ions, light or solvent", "equation": "(*Ge)SiI₃ + H(g) → *Ge• + SiHI₃(g)", "notation": "A star marks an atom that is bound to the rest of the solid, a dot a dangling bond, and (g) one molecule or atom in the gas.", "surface": "Ge(111), with one H on each top Ge atom. In place of one H, a further Si atom with I, I and I was bound to the surface.", "molecules": ["H, hydrogen atom"], "series": [{"series": "A radical breaks one of a surface atom's bonds (the surface: Ge(111), with one H on each top Ge atom; the site: 1; the bond: to *Ge (a back bond); the atom's end groups: I₃; the atom's bonds to the solid: 1; the atom that the radical attacks: the reacting one; the added atom: Si)", "what_changes": "the etchant", "here": "H"}, {"series": "A radical breaks one of a surface atom's bonds (the etchant: H; the surface: Ge(111), with one H on each top Ge atom; the site: 1; the bond: to *Ge (a back bond); the atom's bonds to the solid: 1; the atom that the radical attacks: the reacting one; the added atom: Si)", "what_changes": "the atom's end groups", "here": "I₃"}], "method": {"slab": "The slab was cut from the bulk crystal, with 3 bilayers and an H-capped back. The lowest bilayer and its H are held. For this record DFT relaxed all but the 27 held atoms of the slab's 75 (Ge₅₄SiH₁₇I₃), in a periodic cell of 12.00 by 12.00 Å at 120° (1.25 nm²) that is 27.5 Å high. The cell's sides and the held atoms' places were set beforehand, with our DFT code, another plane-wave PAW code.", "dft": "Plane-wave PAW DFT in VASP 6.6.1, with a cutoff of 500 eV, a 2×2 mesh of k-points shifted from Γ by 0.5 and 0.5 of a step, Gaussian smearing of 0.01 eV and a dipole correction. Each gas is one molecule in a box, at the same cutoff. The PAW datasets are VASP's Ge_GW, Ge_d, H_GW, I and Si, whose projectors are applied in real space on slabs. Of an element's two, the one with the d shell as valence is for its atoms in the bonds that the search named, those that leave, those bound to N, O or F before the step, and a gas's. Structures were converged on r²SCAN+rVV10's own forces, to 0.045 eV/Å unless a doubt says otherwise, by our optimiser, in which a learned potential only chooses the next point. Each energy is then a single point from a fresh start, with its total moment held at a whole number. Where a closed shell on a slab had orbitals that polarise easily, or a narrow gap, a start with opposed moments was tried too, and a triplet if that won, if the gap was narrow or, in r²SCAN+rVV10, if one atom had filled and empty levels close together. A molecule with a small gap was tried at other total moments. Other methods began from r²SCAN+rVV10's moments, and on a slab kept an open shell's total. The lowest state is given, and that search can miss a lower one. The values in HSE06-D3(BJ), rev-vdW-DF2 and RPBE are such single points on r²SCAN+rVV10's structures, and not those methods' own minima or saddles. RPBE has no dispersion term, so can put a state that dispersion binds, as it does a large adsorbed molecule, far too high. Short launches in RPBE start each run, seed its spins, and print the charges of r²SCAN+rVV10's orbitals, which they then hold still. Their energies and forces, of which VASP can warn, aren't used. HSE06's exact exchange is on VASP's coarser grid (PRECFOCK = Fast), which by an estimate puts about 1% of such cases off by 0.02 to 0.05 eV, or over 10% of a small value.", "search": "Paths were searched with the potential PET-MAD (PET-MAD-S 1.6, learned from r²SCAN without spin), with D3(BJ) added. From 1 choice of reacting atoms it relaxed 95 poses with the bonds half made, tried to climb from 3 of them to saddles, and drove the bonds from 10 other starts, and found 7 paths, repeats included. The lowest paths, if any, were then tried in DFT. Each saddle has a negative curvature in DFT, and was followed down on both sides. A lower path, or another reaction altogether, may exist. Beside those counts, a second search from 21 new starts, with another learned potential, offered DFT one further path. Paths that begin after some other reaction were refused. The lowest product was also sought by a second search, from new starts. Those searches gave DFT a path over a saddle, with its top at +0.02 eV from the reactants apart in r²SCAN+rVV10. In a further try DFT led the etchant to the bond along 5 open lines, which PET-MAD had helped to choose. On a line, one of the etchant's atoms was held near points 0.2 Å apart while the rest relaxed roughly, and was then let go. Saddles were sought freely from the humps of any line that ended as asked. Of 5 starts, 5 gave the step's new bonds with no other change, and none took the etchant to another atom or bond. The path that is given came from that try.", "clusters": "A value “on a cluster” is the slab's in HSE06-D3(BJ), plus the named method's less HSE06-D3(BJ)'s on H10Ge4I3Si, which is cut from each structure around the reacting atoms, with H on its 9 cut bonds. A gas is its own cluster. Those runs are PySCF's, all-electron and scalar-relativistic (X2C), with density fitting and no counterpoise correction. The functionals are in x2c-TZVPPall with added diffuse functions, and the VV10 and rVV10 terms are evaluated on densities that were converged without them. Whatever the cluster leaves out, such as most of a molecule's binding by dispersion, stays the hybrid's. As a test of the cut, the change from r²SCAN+rVV10 to HSE06-D3(BJ) in the reaction energy differs by 0.31 eV between cluster and slab, or 33% of that value. In six steps of deposition, ωB97M-V's values on a cluster lay a mean 0.07 eV (6%) from its values on the whole slab in our DFT code, mostly binding more, and 0.19 eV (25%) for one adsorption.", "zero_point_terms": "They are harmonic, from the vibrations of 9 atoms at and around the reacting bonds, with all the others held. DFT's are from central differences of 0.03 Å, which soften the turning of an X–H, so that a free H₂'s or HF's reads up to about 200i cm⁻¹. "}, "known_errors": ["For five abstractions of H from silanes and germane by H or Br atoms in the gas, whose measured activation energies are 0.03 to 0.22 eV, r²SCAN+rVV10 and HSE06-D3(BJ) gave no barrier, and CCSD(T) on r²SCAN+rVV10's paths was 67% too low, so all missed our mark. The highest step of one atom's removal didn't predict the measured activation energies of eight whole etches of Si and SiO₂, and missed our mark. Three of those, all by halogens or their atoms, had a stage for which no path to a stable product was found, and the other five were off by 0.8 eV on average (about 80%). These checks, and any counts of repeated searches, are from calculations in our DFT code, another code. The quickest 26 of 28 steps that were searched afresh in both codes had the same sort of outcome, though in one a search found only a part of the path. Their r²SCAN+rVV10 barriers and other energies differed by a mean 0.018 eV (under 2%), and by at most 0.05 eV but for two reaction energies (0.13 and 0.28 eV), whose searches probably found different products. The other 2 weren't compared.", "In a random 44 steps with a whole barrier, a harder search from another seed moved that by a mean 0.04 eV (3%), and lowered no highest saddle by over 0.05 eV, but in two it found only a barrier 0.3 or 0.5 eV (5 or 48%) higher. Of eight with a partial or stray path, it lowered one by 1.05 eV (75% of those barriers' mean). Of 11 with no barrier, it gave a saddle in one. ", "Energies are electronic ones, extrapolated to no smearing, with no zero-point, thermal or entropy terms and no spin–orbit coupling. They hold for this slab and coverage, and the slab's size wasn't varied for this case.", "A radical's barrier depends on the side from which it comes, and even a harder search can miss the best side. "], "doubts": ["Semilocal DFT spreads an unpaired electron too widely, which usually lowers a radical's barriers, and can remove them.", "Some of these results are doubtful; see the notes after them."], "reacting_bonds": {"mechanism_searched": "The radical binds to the reacting Si atom, and the bond parts. An attack on the bond's other atom is another step.", "site_and_mechanism": "directly", "bonds_to_form": ["Si72–H76"], "bonds_to_break": ["Si72–Ge46"]}, "outcome": "One saddle was found on the path. The step's largest rise is from the path's end to the products apart. The etchant is already bound at the path's start. DFT had led it there from the gas along one line, which rose by no more than 0.06 eV. A free etchant may well be drawn to another atom first.", "values": [{"quantity": "barrier", "definition": "The energy of the saddle less that of the path's start.", "eV": {"r²SCAN+rVV10": 0.07, "HSE06-D3(BJ)": -0.02, "rev-vdW-DF2": 0.14, "RPBE": 0.07, "ωB97M-V on a cluster": null}, "agreement": "The slab's 3 methods with dispersion lie on both sides of zero, and span 0.16 eV.", "zero_point_term_to_add_eV": {"r²SCAN+rVV10": -0.02}}, {"quantity": "saddle's energy from the gas", "definition": "The energy of the saddle less that of the reactants apart. It's negative where the saddle lies below the gas's level.", "eV": {"r²SCAN+rVV10": -0.79, "HSE06-D3(BJ)": -0.6, "rev-vdW-DF2": -1.02, "RPBE": -0.85, "ωB97M-V on a cluster": -0.57}, "agreement": "The slab's 3 methods with dispersion agree on the sign, and span 0.42 eV, or 53% of r²SCAN+rVV10's value. RPBE, without dispersion, has the same sign as r²SCAN+rVV10.", "zero_point_term_to_add_eV": {"r²SCAN+rVV10": 0.17}}, {"quantity": "reverse barrier, for a part of the step", "definition": "The energy of the saddle less that of the path's end.", "eV": {"r²SCAN+rVV10": 0.56, "HSE06-D3(BJ)": 0.53, "rev-vdW-DF2": 0.4, "RPBE": 0.88, "ωB97M-V on a cluster": 0.71}, "agreement": "The slab's 3 methods with dispersion span 0.16 eV, or 29% of r²SCAN+rVV10's value.", "zero_point_term_to_add_eV": {"r²SCAN+rVV10": -0.03}}, {"quantity": "largest rise", "definition": "Each method's own largest rise from one state to a later one, between the reactants and the products, among the states that it calculated. In r²SCAN+rVV10 it's from the path's end to the products apart.", "eV": {"r²SCAN+rVV10": 0.42, "HSE06-D3(BJ)": 0.71, "rev-vdW-DF2": 0.47, "RPBE": 0.08, "ωB97M-V on a cluster": 0.61}, "agreement": "The slab's 3 methods with dispersion span 0.29 eV, or 69% of r²SCAN+rVV10's value.", "zero_point_term_to_add_eV": {"r²SCAN+rVV10": 0.0}}, {"quantity": "adsorption energy", "definition": "The energy of the adsorbed complex less that of the reactants apart. It's negative where the gas binds, before it reacts. Only places near the reacting sites were searched.", "eV": {"r²SCAN+rVV10": -0.09, "HSE06-D3(BJ)": -0.02, "rev-vdW-DF2": -0.09, "RPBE": 0.08, "ωB97M-V on a cluster": 0.04}, "agreement": "The slab's 3 methods with dispersion agree on the sign, and span 0.07 eV. RPBE, without dispersion, has the opposite sign to r²SCAN+rVV10. ωB97M-V on a cluster has the opposite sign to r²SCAN+rVV10.", "zero_point_term_to_add_eV": {"r²SCAN+rVV10": 0.02}}, {"quantity": "reaction energy", "definition": "The energy of the products apart less that of the reactants apart. It's negative where the step releases energy. The surface after was relaxed from this path's end, and may not be in its lowest form.", "eV": {"r²SCAN+rVV10": -0.94, "HSE06-D3(BJ)": -0.41, "rev-vdW-DF2": -0.95, "RPBE": -1.94, "ωB97M-V on a cluster": -0.67}, "agreement": "The slab's 3 methods with dispersion agree on the sign, and span 0.54 eV, or 57% of r²SCAN+rVV10's value. RPBE, without dispersion, has the same sign as r²SCAN+rVV10.", "zero_point_term_to_add_eV": {"r²SCAN+rVV10": 0.2}}, {"quantity": "reaction energy before anything leaves", "definition": "The energy of the path's end less that of the reactants apart.", "eV": {"r²SCAN+rVV10": -1.36, "HSE06-D3(BJ)": -1.13, "rev-vdW-DF2": -1.42, "RPBE": -1.73, "ωB97M-V on a cluster": -1.28}, "agreement": "The slab's 3 methods with dispersion agree on the sign, and span 0.29 eV, or 21% of r²SCAN+rVV10's value. RPBE, without dispersion, has the same sign as r²SCAN+rVV10.", "zero_point_term_to_add_eV": {"r²SCAN+rVV10": 0.21}}, {"quantity": "desorption energy of what leaves", "definition": "The energy of the products apart less that of the path's end. It includes the surface's relaxation afterwards, and no barrier to it was searched for.", "eV": {"r²SCAN+rVV10": 0.42, "HSE06-D3(BJ)": 0.71, "rev-vdW-DF2": 0.47, "RPBE": -0.21, "ωB97M-V on a cluster": 0.61}, "agreement": "The slab's 3 methods with dispersion agree on the sign, and span 0.29 eV, or 69% of r²SCAN+rVV10's value. RPBE, without dispersion, has the opposite sign to r²SCAN+rVV10.", "zero_point_term_to_add_eV": {"r²SCAN+rVV10": 0.0}}], "notes": ["A separate search over sites and conformers found no product of this equation alone that lies more than 0.05 eV below this path's.", "In the potential, 5 of the 7 paths that were found reached the product with no saddle.", "ωB97M-V on a cluster gave no energy for the path's start. A closed shell or a doublet on the cluster can't stand for the slab's spin.", "HSE06-D3(BJ)'s values, and any that build on them, are less sure for the path's start and the saddle, where r²SCAN+rVV10's gap is under 0.3 eV, since exact exchange on so few k-points can open a false gap."], "states": {"about": "All of these are r²SCAN+rVV10's, unless a key names another method. An atom's number is its place in the cell, and a bonded neighbour is any atom within about 1.3 times the sum of the covalent radii, which at a saddle can be a mere contact. Energies count from the surface before the step, with any arriving gas far away. An imaginary wavenumber is from DFT's curvature along a direction that the optimiser's model gave, so its size is roughly a lower limit. Stiff vibrations are the harmonic ones above 1300 cm⁻¹, of the atoms around the reacting bonds alone. An atom's moment is that within its Voronoi cell. A slab's gap and edges are those of the whole thin slab at its k-points, surface states and underside included, so they aren't the material's own. Those points omit Γ, so they can overstate even the slab's gap, and serve only to compare states. Where a molecule has no bound empty level, its LUMO is a state of its box. The dipole is the whole cell's, and is positive where its positive end is on top. Bader's charges are left out where their basins were doubtful, and on a slab with covalent bonds between like atoms, where their signs can mislead. Hirshfeld's are on another scale, and are usually several times smaller. ", "in_order": [{"state": "the surface before the step", "is": "a minimum", "lengths_Å": {"Si72–Ge46": 2.42}, "bonded_neighbours_Å": {"Ge46": "Si72 2.42, Ge40 2.46, Ge39 2.46, Ge37 2.46", "Si72": "Ge46 2.42, I75 2.46, I74 2.46, I73 2.46"}, "hirshfeld_charges_e": {"Ge46": -0.01, "Si72": 0.14}, "gap_eV": {"r²SCAN+rVV10": 1.49, "HSE06-D3(BJ)": 1.82}, "band_edges_from_the_vacuum_eV": {"r²SCAN+rVV10": {"highest_filled": -4.91, "lowest_empty": -3.42}, "HSE06-D3(BJ)": {"highest_filled": -5.1, "lowest_empty": -3.28}}, "dipole_e_Å": -0.15}, {"state": "the arriving gas", "is": "an atom of H", "bonded_neighbours_Å": {"H76": "none"}, "hirshfeld_charges_e": {"H76": 0.0}, "moments_muB": {"molecule": 1.0, "H76": 1.0}}, {"state": "the adsorbed complex", "is": "a minimum off the path, the lowest that was found with the gas whole, which may lie at another site", "energy_eV": -0.09, "lengths_Å": {"H76–I73": 3.0, "H76–I75": 3.3}, "bonded_neighbours_Å": {"I73": "Si72 2.46", "I75": "Si72 2.46", "H76": "none"}, "hirshfeld_charges_e": {"I73": 0.01, "I75": 0.0, "H76": -0.04}, "moments_muB": {"cell": 1.0, "H76": 0.9}, "gap_eV": {"r²SCAN+rVV10": 1.49, "HSE06-D3(BJ)": 1.82}, "dipole_e_Å": -0.2}, {"state": "the path's start", "is": "a minimum", "energy_eV": -0.87, "lengths_Å": {"Si72–H76": 1.51, "Si72–Ge46": 2.51}, "stiff_vibrations_per_cm": [1995], "bonded_neighbours_Å": {"Ge46": "Ge37 2.46, Ge39 2.46, Ge40 2.47, Si72 2.51", "Si72": "H76 1.51, I74 2.49, I73 2.49, I75 2.73, Ge46 2.51", "H76": "Si72 1.51"}, "hirshfeld_charges_e": {"Ge46": 0.01, "Si72": 0.13, "H76": -0.1}, "moments_muB": {"cell": 1.0, "I75": 0.17}, "gap_eV": {"r²SCAN+rVV10": 0.0, "HSE06-D3(BJ)": 0.0}, "dipole_e_Å": -0.74}, {"state": "the saddle", "is": "a saddle", "energy_eV": -0.79, "lengths_Å": {"Si72–H76": 1.5, "Si72–Ge46": 2.77}, "angles_deg": {"Ge46–Si72–H76": 74}, "imaginary_wavenumber_per_cm": 236, "stiff_vibrations_per_cm": [2038], "bonded_neighbours_Å": {"Ge46": "Ge39 2.45, Ge37 2.46, Ge40 2.46, Si72 2.77", "Si72": "H76 1.50, I74 2.47, I73 2.48, I75 2.59, Ge46 2.77", "H76": "Si72 1.50"}, "hirshfeld_charges_e": {"Ge46": 0.02, "Si72": 0.16, "H76": -0.09}, "moments_muB": {"cell": 1.0, "Ge46": 0.26, "I75": 0.2}, "gap_eV": {"r²SCAN+rVV10": 0.07, "HSE06-D3(BJ)": 0.28}, "dipole_e_Å": -0.43}, {"state": "the path's end", "is": "a minimum", "energy_eV": -1.36, "lengths_Å": {"Si72–H76": 1.48, "Si72–Ge46": 3.89}, "stiff_vibrations_per_cm": [2217], "bonded_neighbours_Å": {"Ge46": "Ge39 2.43, Ge37 2.44, Ge40 2.44", "Si72": "H76 1.48, I74 2.43, I73 2.43, I75 2.44", "H76": "Si72 1.48"}, "hirshfeld_charges_e": {"Ge46": 0.01, "Si72": 0.2, "H76": -0.07}, "moments_muB": {"cell": 1.0, "Ge46": 0.52}, "gap_eV": {"r²SCAN+rVV10": 0.65, "HSE06-D3(BJ)": 0.98}, "dipole_e_Å": -0.03}, {"state": "the surface after the step", "is": "a minimum", "bonded_neighbours_Å": {"Ge46": "Ge39 2.44, Ge40 2.44, Ge37 2.44"}, "hirshfeld_charges_e": {"Ge46": 0.01}, "moments_muB": {"cell": 1.0, "Ge46": 0.6}, "gap_eV": {"r²SCAN+rVV10": 0.57, "HSE06-D3(BJ)": 0.91}, "band_edges_from_the_vacuum_eV": {"r²SCAN+rVV10": {"highest_filled": -4.71, "lowest_empty": -4.14}, "HSE06-D3(BJ)": {"highest_filled": -4.88, "lowest_empty": -3.97}}, "dipole_e_Å": -0.03}, {"state": "the leaving gas", "is": "a molecule of SiHI₃", "lengths_Å": {"Si72–H76": 1.47}, "stiff_vibrations_per_cm": [2251], "bonded_neighbours_Å": {"Si72": "H76 1.47, I73 2.43, I74 2.43, I75 2.43", "H76": "Si72 1.47"}, "hirshfeld_charges_e": {"Si72": 0.21, "H76": -0.06}, "homo_lumo_gap_eV": {"r²SCAN+rVV10": 4.16, "HSE06-D3(BJ)": 4.78}}]}, "structures": {"about": "Positions in Å of the reacting groups and the atoms that hold them, with the vacuum along +z. The minima and saddles are r²SCAN+rVV10's. The slab is periodic in its plane, so two bonded atoms may be printed a cell apart.", "the path's start": "Ge37 2.02 8.07 14.14; Ge39 4.00 4.63 14.14; Ge40 6.00 8.08 14.04; Ge46 4.03 6.95 14.99; Si72 4.66 7.31 17.39; I73 6.06 5.68 18.65; I74 3.94 9.33 18.65; I75 2.34 5.96 17.87; H76 5.87 8.02 16.84", "the saddle": "Ge37 2.01 8.08 14.12; Ge39 4.00 4.63 14.11; Ge40 6.03 8.09 14.03; Ge46 4.04 6.95 14.92; Si72 4.73 7.34 17.57; I73 6.23 5.81 18.82; I74 4.09 9.39 18.80; I75 2.53 6.01 17.86; H76 5.82 7.98 16.77", "the path's end": "Ge37 2.00 8.08 14.07; Ge39 4.00 4.62 14.07; Ge40 6.00 8.08 14.05; Ge46 4.01 6.93 14.84; Si72 5.17 7.30 18.53; I73 6.91 6.03 19.67; I74 4.80 9.46 19.58; I75 3.09 6.03 18.45; H76 5.61 7.54 17.14"}, "notes_on_the_results": {"doubts": ["In the path's start the slab has no gap over its k-points, as where a carrier spreads through it, so its total moment is only the one that was imposed. "]}, "run_times": ["relaxations with the learned potential PET-MAD and D3(BJ) (75 atoms): 39 s on 8 vCPUs (AMD EPYC).", "search for the step's paths with the learned potential PET-MAD and D3(BJ) (76 atoms): 590 s on 16 vCPUs (Intel Xeon).", "starts for a second search with the learned potential PET-MAD and D3(BJ) (76 atoms): 103 s on 8 vCPUs (AMD EPYC).", "searches for saddles and their ends with a learned potential, and not DFT (76 atoms): 18 s on one shared H100.", "single points on a second search's paths with the learned potential PET-MAD and D3(BJ) (76 atoms): 60 s on 4 vCPUs (AMD EPYC).", "search for the lowest product with the learned potential PET-MAD and D3(BJ) (76 atoms): 57 s on 16 vCPUs (Intel Xeon).", "first guesses at the step's saddles with the learned potential PET-MAD and D3(BJ) (76 atoms): 56 s on 16 vCPUs (Intel Xeon).", "relaxations with a learned potential, and not DFT (71 atoms): 2 s on one shared H100.", "checks of the proposed structures with the learned potential PET-MAD and D3(BJ) (76 atoms): 34 s on 8 vCPUs (Intel Xeon).", "search for open lines to the bond with the learned potential PET-MAD and D3(BJ) (76 atoms): 210 s on 16 vCPUs (AMD EPYC).", "single points of a molecule or a capped cluster in HSE06-D3(BJ), ωB97M-V, r²SCAN+rVV10, in a triple-zeta basis, in PySCF, 4 runs (17 to 18 atoms): 234 to 787 s each on 16 vCPUs (AMD EPYC, Intel Xeon).", "single points of a molecule or a capped cluster in HSE06-D3(BJ), ωB97M-V, r²SCAN+rVV10, in a triple-zeta basis, in PySCF, 3 runs (1 to 13 atoms): 7 to 157 s each on 8 vCPUs (AMD EPYC, Intel Xeon)."]}